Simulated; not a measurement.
{"formula": "CrFe14Zn", "space_group": "Cmmm", "property": "electric field gradients and quadrupole couplings", "method": {"name": "r²SCAN", "program": "dft", "known_error": "In our tests on 74 crystals, none a known magnet or with a U, 83 quadrupole couplings lay typically 10% from the measured ones, but small ones can be far off, and in four salts with nearly degenerate d orbitals Fe's Mössbauer splittings were mostly 1.6 to 3 times too large."}, "notes": ["The gradients are for atoms at rest. Vzz is the tensor's principal value of largest size. A coupling is the size of eQVzz/h, for the isotope's tabulated quadrupole moment Q (Stone, IAEA, INDC(NDS)-0833, 2021). A site's number counts its element's sites in the structure's order.", "The gradients are those of the magnetic state, whose order, uneven filling of the orbitals or slight distortion can give a site a gradient or an asymmetry that the structure's symmetry forbids. Where it makes a site's atoms differ, the largest is given. An NQR line leaves out the hyperfine field of that order, which would split it.", "The remaining notes are on the crystal's structure and ground state.", "r²SCAN puts the magnetic metals Cr, Fe and Co too low in energy beside many of their compounds, so one that has been made can seem unstable, most of all where that element is among its competing phases.", "r²SCAN can give a metal moments that are too large, or that the real one lacks, and can choose the wrong order."], "caution": "Some of these results are doubtful; see the notes after them.", "values": {"sites": {"Cr": {"Vzz_1e21_V_per_m2": 1.36, "asymmetry": 0.84, "isotope": "53Cr", "quadrupole_coupling_size_MHz": 4.93, "highest_NQR_line_MHz": 2.74}, "Fe1": {"Vzz_1e21_V_per_m2": null}, "Fe2": {"Vzz_1e21_V_per_m2": -0.49, "asymmetry": 0.84}, "Fe3": {"Vzz_1e21_V_per_m2": 6.48, "asymmetry": 0.82}, "Fe4": {"Vzz_1e21_V_per_m2": 0.89, "asymmetry": 0.65}, "Fe5": {"Vzz_1e21_V_per_m2": -1.84, "asymmetry": 0.11}, "Fe6": {"Vzz_1e21_V_per_m2": 3.03, "asymmetry": 0.98}, "Zn": {"Vzz_1e21_V_per_m2": 2.39, "asymmetry": 0.2, "Vzz_axis": "along a", "isotope": "67Zn", "quadrupole_coupling_size_MHz": 7.05, "highest_NQR_line_MHz": 2.1}}}, "structure": {"cell": {"a": 5.847, "b": 8.067, "c": 8.067}, "sites": [["Cr", "2a", 0, 0, 0], ["Fe", "2c", 0.5, 0, 0.5], ["Fe", "2d", 0, 0, 0.5], ["Fe", "4e", 0.25, 0.25, 0], ["Fe", "4f", 0.25, 0.25, 0.5], ["Fe", "8n", 0, 0.2512, 0.2491], ["Fe", "8o", 0.2497, 0, 0.2542], ["Zn", "2b", 0.5, 0, 0]], "relaxed_in": "r²SCAN", "starting_structure": "a calculated one from the Alexandria database"}, "ground_state": {"method": "r²SCAN", "program": "dft", "energy_above_hull_meV_per_atom": 35, "magnetic_order": "ferrimagnetic"}, "notes_on_the_results": {"notes": ["In 10²¹ V/m², Vzz comes out as +0.12 (asymmetry 0.17) at Fe1. That isn't given as a value, since it changes much with the k-points.", "At Cr, Fe2, Fe3, Fe4, Fe5 and Fe6, a coarser mesh of k-points may change the gradient by up to a quarter, or by 0.04 × 10²¹ V/m² where it is small.", "Where the asymmetry is near 1, Vzz's sign and axis say little."]}, "run_times": {"this_property": ["r²SCAN single point with electric field gradients, 2 runs (16 atoms, spin-polarised): 1.9 min (500 k-points) and 3.1 min (968 k-points) on 16 vCPUs (Intel Xeon)."]}}